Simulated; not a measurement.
{"formula": "Mg2TcN3", "space_group": "P-1", "property": "band gap", "method": {"name": "HSE06, without phonons or spin–orbit coupling", "program": "dft", "known_error": "In our one test on a magnet of a 4d or 5d metal HSE06's gap was about 2 eV wider than the measured one, and in 44 magnetic insulators of 3d metals it missed by 0.7 eV on average."}, "notes": ["Whether the gap is direct is judged in the zone of the magnetic cell, which is twice as large as the crystal's primitive cell and folds its bands.", "An atomic sphere holds only a third to three quarters of a 4d or 5d ion's spin.", "The remaining notes are on the crystal's structure and ground state.", "r²SCAN can choose the wrong magnetic order, or give one to a crystal that really has none."], "values": {"band_gap_eV": 1.89, "gap_type": "indirect", "least_direct_gap_eV": 1.99, "sizes_of_the_largest_moments_within_atomic_spheres_μB": {"Tc": 0.59}}, "structure": {"cell": {"a": 5.396, "b": 5.65, "c": 5.703, "alpha": 65.82, "beta": 65.41, "gamma": 67.57}, "sites": [["Mg", "2i", 0.0769, 0.4278, 0.2516], ["Mg", "2i", 0.4159, 0.7458, 0.587], ["Tc", "2i", 0.275, 0.9271, 0.0772], ["N", "2i", 0.0534, 0.7784, 0.9273], ["N", "2i", 0.258, 0.6163, 0.3807], ["N", "2i", 0.4206, 0.091, 0.2476]], "relaxed_in": "r²SCAN", "starting_structure": "a guess, made by putting other elements into another crystal's structure, and relaxing or resizing it with learned potentials"}, "ground_state": {"method": "r²SCAN", "program": "dft", "energy_above_hull_meV_per_atom": 0, "band_gap_eV": 0.86, "magnetic_order": "antiferromagnetic"}, "run_times": {"this_property": ["HSE06 single point with band energies (24 atoms, 32 k-points, bands at 4 k-points, spin-polarised): 45 s on 16 vCPUs (AMD EPYC)."]}}